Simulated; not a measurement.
{"formula": "CaCu3Ru4O12", "space_group": "Im-3", "property": "surface energy and work function", "of": {"face": "(1 0 0)", "terminations": ["2 O, with 2 O at 0.14 Å and 4 Ru at 0.58 Å beneath it as cut", "CaCu3O4, with 2 O at 1.28 Å beneath it as cut"]}, "method": {"name": "r²SCAN on a slab", "program": "dft", "known_error": "In our r²SCAN tests on four faces of Fe and Ni, work functions were 0.25 to 1.0 eV too low, and Fe's mean surface energy matched measurement; other magnets' are untested."}, "notes": ["The slab was started in the crystal's magnetic order, and no other was tried at the face.", "The surface stress is rough: in our test on one face of a metal, it went from 0.8 to 1.9 N/m with the mesh and the thickness.", "The moments are sizes, for each element's outermost atoms, however deep those lie. Each is within a sphere whose radius is about 0.4 of its atom's shortest bond, so a change in that bond at the face changes the value by that alone.", "The cut breaks 7.3 Ca–O (2.62 Å), 7.3 Cu–O (1.91 Å) and 7.3 Ru–O (1.99 Å) bonds per nm², for the two new faces together.", "The slab's two sides differ, so its energy and stress are their means, and any pair of numbers is in the order of the terminations.", "The slab is bare and stoichiometric. A learned potential (PET-OMat) chose its cut and starting positions, from which r²SCAN relaxed it, with its middle held. A reconstruction may have been missed, and no other thickness was tried.", "The remaining notes are on the crystal's structure and ground state.", "r²SCAN binds monovalent Cu in oxides too weakly against divalent Cu and the metal, by about 0.1 eV for each Cu atom in our test against measurement. So it makes Cu₂O unstable against CuO and Cu, though the real one is stable.", "Without a U, r²SCAN can turn an insulating oxide or halide with moments into a metal.", "r²SCAN can give a metal moments that are too large, or that the real one lacks, and can choose the wrong order."], "caution": "The crystal's structure or ground state is in some doubt; see the notes after the results.", "structure": {"cell": {"a": 7.411}, "sites": [["Ca", "2a", 0, 0, 0], ["Cu", "6b", 0, 0.5, 0.5], ["Ru", "8c", 0.25, 0.25, 0.25], ["O", "24g", 0, 0.1724, 0.3082]], "relaxed_in": "r²SCAN", "starting_structure": "a measured one from the Crystallography Open Database", "slab": {"atoms": 60, "thickness_A": 11.1, "surface_cell": {"a": 7.41, "b": 7.41, "gamma": 90.0}}}, "values": {"mean_surface_energy_J_per_m2": 1.46, "work_function_eV": [4.8, 4.09], "mean_tensile_surface_stress_averaged_over_directions_N_per_m": 0.5, "outer_atoms_move_out_from_slab_middle_A": [{"O": 0.0}, {"Ca": -0.02, "Cu": {"least": -0.46, "greatest": 0.01}, "O": -0.03}], "moment_within_spheres_of_topmost_atoms_μB": [{"Ru": {"least": 0.39, "greatest": 0.93}, "Cu": 0.37}, {"Ru": 0.97, "Cu": {"least": 0.12, "greatest": 0.52}}], "their_moment_within_spheres_in_the_crystal_μB": [{"Ru": 0.94, "Cu": 0.4}, {"Ru": 0.94, "Cu": 0.4}]}, "ground_state": {"method": "r²SCAN", "program": "dft", "energy_above_hull_meV_per_atom": 5, "magnetic_order": "ferrimagnetic"}, "notes_on_the_results": {"notes": ["Relaxing forms new Cu–O bonds of 1.97 Å in place of severed ones.", "The remaining notes are on the crystal's structure and ground state.", "The ground state leaves out spin–orbit coupling, which is strong on Ru, and can change or remove the moments, and with them the order and any gap."]}, "run_times": {"this_property": ["The learned potential PET-OMat, first guess at the structure, which DFT may not use (20 atoms): 10 s on 4 vCPUs (AMD EPYC).", "The learned potential PET-OMat, screening and relaxations of candidate slabs, 4 runs: from 1.8 min (at most 96 atoms, 1 face) to 3.6 min (at most 137 atoms, 5 faces) on 16 vCPUs (AMD EPYC), summing to 11 min.", "r²SCAN relaxation in a fixed cell (60 atoms, 25 k-points, spin-polarised, cell with vacuum, 11 steps): 9.5 min on 16 vCPUs (Intel Xeon).", "r²SCAN single point, 2 runs (spin-polarised): 8 s (20 atoms, 1,152 k-points) and 11 s (60 atoms, 64 k-points, cell with vacuum) on one H100 GPU.", "r²SCAN single point (20 atoms, 1,053 k-points, spin-polarised): 2.5 min on 16 vCPUs (Intel Xeon).", "r²SCAN relaxation in a fixed cell, 3 runs (spin-polarised, cell with vacuum): from 1.9 min (40 atoms, 36 k-points, 5 steps) to 8.2 min (80 atoms, 24 k-points, 8 steps) on 16 vCPUs (AMD EPYC), summing to 14 min.", "r²SCAN single point, 4 runs (spin-polarised): from 2.6 min (40 atoms, 81 k-points, cell with vacuum) to 11 min (80 atoms, 54 k-points, cell with vacuum) on 16 vCPUs (AMD EPYC), summing to 24 min.", "Together these used 16 vCPU-hours and 20 s of an H100.", "These runs were for 4 cuts of its faces together."]}}